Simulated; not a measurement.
{"formula": "Cs3Sc2NpS6", "space_group": "C2/m", "property": "relaxed structure and formation energy", "method": {"name": "r²SCAN+rVV10", "program": "dft", "known_error": "On compounds of Pa to Cm in our tests, with or without rVV10, it missed over 50 measured formation enthalpies by 0.07 to 0.08 eV per atom and 147 volumes by 2.2% on average."}, "notes": ["A learned potential took the relaxation's first steps, and DFT finished it. No distortion of lower symmetry was looked for, except any that an order of spins or orbitals brings, so the crystal may be unstable against one.", "The hull is built from a list of measured and predicted phases of these elements, in the same method. Most of those were relaxed by a learned potential and then loosely by DFT, which in a few left the potential's cell as it was.", "In our tests the cohesive energies of 22 transition metals missed by 0.4 eV per atom on average, and a compound carries its elements' errors in proportion.", "In our tests the cohesive energies of Th to Cm missed by up to 1 eV per atom.", "A label such as Cs1 counts that element's sites, in the structure's order.", "The formation energy is relative to bcc Cs, hcp Sc (ferromagnetic in r²SCAN+rVV10, unlike the real metal; the moments lower that metal by about 40 meV per Sc atom), α-Np and orthorhombic S₈.", "Our list of phases has no other structure of this formula, so none was compared.", "A partly filled 5f shell has several states in r²SCAN, and a calculation can end in one that is up to 0.1 eV per atom above the lowest, with another gap and another ranking of the magnetic orders.", "The moments on neptunium are the spins alone, without the orbital moment, which opposes the spin and is usually as large or larger. The real moments on neptunium, and their order, may be quite different, or they may vanish.", "Neptunium has no stable isotope, so this crystal is radioactive.", "r²SCAN+rVV10 can choose the wrong magnetic order, or give one to a crystal that really has none."], "structure": {"cell": {"a": 6.869, "b": 11.893, "c": 8.286, "beta": 106.05}, "sites": [["Cs", "2a", 0, 0, 0], ["Cs", "4g", 0, 0.3356, 0], ["Sc", "4h", 0, 0.1668, 0.5], ["Np", "2d", 0, 0.5, 0.5], ["S", "4i", 0.2071, 0, 0.6767], ["S", "8j", 0.2352, 0.324, 0.6779]], "relaxed_in": "r²SCAN+rVV10", "before_relaxation": {"source": "a calculated one from the Alexandria database", "space_group": "C2/m", "cell": {"a": 6.913, "b": 11.971, "c": 8.325, "beta": 106.07}, "sites": [["Cs", "2a", 0, 0, 0], ["Cs", "4g", 0, 0.3339, 0], ["Sc", "4h", 0, 0.1666, 0.5], ["Np", "2d", 0, 0.5, 0.5], ["S", "4i", 0.2123, 0, 0.6756], ["S", "8j", 0.2318, 0.3269, 0.676]]}}, "values": {"formation_energy_eV_per_atom": -1.971, "energy_above_hull_meV_per_atom": 14, "cohesive_energy_eV_per_atom": 4.82, "band_gap_eV": 0.7, "gap_is_direct": false, "least_direct_gap_eV": 0.72, "density_g_per_cm3": 4.69, "volume_Å3_per_atom": 27.1, "magnetic_order": "antiferromagnetic", "kind_of_order_is_decided_in_this_method": true, "net_moment_μB_per_formula_unit": 0.0, "dimensions_of_bonding": 3, "is_polar": false, "nearest_neighbours_Å": {"Sc–S": 2.64, "Np–S": 2.8, "Cs–S": 3.36}, "neighbours": {"Cs1": "6 S (2 at 3.36 and 4 at 3.48 Å)", "Cs2": "6 S (2 at 3.37, 2 at 3.47 and 2 at 3.48 Å)", "Sc": "6 S at 2.64 Å [ScS₆ octahedron, angles 82 to 94°]", "Np": "6 S at 2.80 Å [NpS₆ octahedron, angles 83 to 97°]", "S1": "2 Sc at 2.64 Å, 1 Np at 2.80 Å and 3 Cs (1 at 3.36 and 2 at 3.47 Å)", "S2": "2 Sc at 2.64 Å, 1 Np at 2.80 Å and 3 Cs (1 at 3.37 and 2 at 3.48 Å)"}, "shortest_distances_of_other_pairs_Å": {"Cs–Cs": 3.91, "Sc–Np": 3.96, "Sc–Sc": 3.96}, "lowest_mixture_of_other_formulas": [{"formula": "CsScS2", "space_group": "P6_3/mmc", "share_of_atoms": 0.667, "formation_energy_eV_per_atom": -2.014, "structure_is_by_analogy": true}, {"formula": "CsNpS2", "space_group": "P6_3/mmc", "share_of_atoms": 0.333, "formation_energy_eV_per_atom": -1.926, "structure_is_from": "Alexandria"}], "energy_above_that_mixture_meV_per_atom": 14}, "notes_on_the_results": {"notes": ["Through its 6 S, Sc shares edges with 3 Sc and 3 Np. Through its 6 S, Np shares edges with 6 Sc. That count leaves out Cs.", "Its gap is called direct or indirect in the zone of the magnetic cell, which is twice as large as the crystal's primitive cell and folds its bands. r²SCAN puts the filled 5f levels of neptunium too high and the empty ones too low, so the real gap may be much wider than r²SCAN's.", "Its bands and formation energy have no values with spin–orbit coupling, since the further runs for that didn't find the crystal's gap again, even without the coupling. In r²SCAN+rVV10 their gaps are 0.52 eV with it and 0.58 eV without it, on their own k-mesh."]}, "run_times": {"relaxation_and_ground_state": ["The learned potential PET-OMat, first guess at the structure, which DFT may not use (12 atoms): 9 s on 4 vCPUs (Intel Xeon).", "r²SCAN+rVV10 single point (12 atoms, 30 k-points, spin-polarised): 3.2 min on 4 vCPUs (Intel Xeon).", "r²SCAN+rVV10 single point, 13 runs (spin-polarised): from 13 s (12 atoms, 63 k-points, light settings) to 30 min (24 atoms, 64 k-points) on 16 vCPUs, summing to 43 min.", "r²SCAN+rVV10 relaxation (12 atoms, 63 k-points, spin-polarised, 6 steps): 2.6 min on 16 vCPUs (Intel Xeon).", "r²SCAN+rVV10 relaxation (24 atoms, 64 k-points, spin-polarised, 5 steps): 22 min on 32 vCPUs (Intel Xeon).", "r²SCAN+rVV10 relaxation, with its SCF unconverged (24 atoms, 64 k-points, spin-polarised): 7.2 min on 16 vCPUs (Intel Xeon).", "r²SCAN+rVV10 single point with band energies, 3 runs (24 atoms, spin-polarised): from 3.2 min (24 k-points, bands at 12 k-points) to 33 min (64 k-points, bands at 16 k-points) on 16 vCPUs (Intel Xeon), summing to 63 min.", "r²SCAN+rVV10+SOC single point with band energies, 2 runs (24 atoms, 24 k-points): 57 min (bands at 12 k-points) and 1.9 h (with a search for the band edges over many further k-points) on 16 vCPUs (Intel Xeon).", "Together these used 88 vCPU-hours."]}}